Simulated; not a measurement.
{"formula": "Ti6AuGa", "space_group": "Pm-3", "property": "magnetic moments under pressure", "method": {"name": "r²SCAN, from cells of slightly less and more volume with the shape and atoms relaxed, at 0 K", "program": "dft", "known_error": "In our tests of r²SCAN on three strongly magnetic metals, the net moment's fall with pressure was within 12% of the measured one in two of them, but three times too small in YFe₂, and in 29 crystals whose d ln m/d ln V was 1 or more, another meta-GGA found no magnetic order in half, and typically differed by a factor of two in the rest."}, "notes": ["The values leave out spin–orbit coupling."], "caution": "The crystal's structure or ground state is in some doubt; see the notes after the results.", "values": {"log_moment_slope_with_log_volume": 5.85, "hydrostatic_bulk_modulus_GPa": 130}, "structure": {"cell": {"a": 5.074}, "sites": [["Ti", "6f", 0.2486, 0, 0.5], ["Au", "1a", 0, 0, 0], ["Ga", "1b", 0.5, 0.5, 0.5]], "relaxed_in": "r²SCAN", "starting_structure": "a calculated one from the Open Quantum Materials Database"}, "ground_state": {"method": "r²SCAN", "program": "dft", "energy_above_hull_meV_per_atom": 0, "magnetic_order": "antiferromagnetic", "kind_of_order_is_decided_in_this_method": false}, "notes_on_the_results": {"notes": ["With 2% less and more volume (steps of 0.02 in ln V), and the shape and atoms relaxed, in the same magnetic order, the pressure changes by +2.70 and −2.49 GPa, which is a bulk modulus of 130 GPa.", "The integral of the spin density's size, which is 0.24 μB per atom, changes by −12.04% when squeezed and by +11.37% when stretched, so d ln m/d ln V is 5.85.", "The remaining notes are on the crystal's structure and ground state.", "The magnetic order is undecided, since the lowest states are too close to rank with confidence. DFT often gives a metal weak moments that the real one lacks, so this one's may not be real."]}, "run_times": {"this_property": ["r²SCAN relaxation in a fixed cell, 6 runs (16 atoms, 350 k-points, spin-polarised): from 43 s (1 step) to 2.4 min (3 steps) on 16 vCPUs (AMD EPYC), summing to 9.9 min."]}}